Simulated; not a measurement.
{"reaction": "[Zn(C₂H₄NO₂)(H₂O)₄]⁺ + C₂H₄NO₂⁻ ⇌ [Zn(C₂H₄NO₂)₂(H₂O)₂] + 2 H₂O", "what": "Binding of C₂H₄NO₂⁻, to give Zn(II) with 2 × glycinate, at a net charge of 0", "ligand": {"name": "glycinate", "as_a_neutral_molecule": "C₂H₅NO₂", "SMILES_without_its_movable_protons,_and_with_its_donors_numbered": "[NH2:1]CC([O-:2])=[O:3]"}, "about": "An equilibrium in water at 25 °C and infinite dilution, of the sort that decides what wet etches, cleans and polishes dissolve and keep in solution. A complex here has one central atom, and is given in its lowest form found, with whatever number of bound waters that has. Ions and ligands are crossed to fill series, so many of these species would really precipitate, polymerise or react further, or form too slowly to be seen, and none of that is considered.", "series": ["Binding of C₂H₄NO₂⁻, to give M(II) with 2 × glycinate, at a net charge of 0", "Binding of L, with a charge of −1, to give Zn(II) with 2 × L, at a net charge of 0", "Binding of C₂H₄NO₂⁻, to give Zn(II) with n × glycinate, at a net charge of +2 − n"], "method": {"solvent": "There are two models of the water, both inside a continuum. The fuller one gives each solute 12 explicit outer waters, beyond any that are bound to its centre. The other has no outer waters. The continuum has no hydrogen bonds, and hydrates small or highly charged ions too weakly, so without outer waters a reaction that neutralises charge is often too favourable by many powers of ten.", "structures": "The learned potential OrbMol-v2, with a cheap continuum and corrections from DFT, searched the number of bound waters, the donors, the protons' places, the shape and the conformation. The lowest forms were then relaxed in B3LYP-D4 by PySCF, in C-PCM water with SMD's radii, with def2-SVP on H to F, def2-TZVP on heavier atoms (less the main groups' f functions), and diffuse functions on N, chalcogens and halogens. They were ranked by their free energy in ωB97M-V, the main method, less 8 kJ/mol for each bound water, which is our estimate of its gain from outer waters. The lowest was given outer waters, as were any close second and any likely form with one or two more bound waters, which may last only among outer ones. The lowest of those was then taken, by that method and the potential's vibrations, or by DFT's own where those were in doubt. It's used in every method. The model with no outer waters uses the form from which that cluster was begun, which needn't be its own lowest. Except under its clusters, a species is described below as it is with no outer waters.", "outer_waters": "The learned potential searched about 250 arrangements of the outer waters on that form, and B3LYP-D4 relaxed the whole of the likeliest cluster in which the solute keeps its protons and ligands. Its vibrations are from one-sided differences of DFT's forces, less the potential's estimate of their anharmonic error. A solute X has the chemical potential of X(H₂O)₁₂, less that of (H₂O)₁₂ at a twelfth of the liquid's concentration. One minimum so stands for the liquid's many arrangements. Bound waters may come off as it relaxes, which leaves more than 12 outer ones, and those further ones are subtracted at water's own chemical potential. The solute's conformation isn't searched again among the waters, so it may keep an inner hydrogen bond that they would really open. A free ligand, or an ion with only water's ligands, usually has the mean of two or three independent searches. Any CCSD(T) value with outer waters is ωB97M-V's, plus what CCSD(T) changes in the reaction without them, in which each proton is for this counted as H₃O⁺ less H₂O. There is none if a species has another form among the waters.", "free_energies": "All methods share the terms for nuclear motion: a rigid rotor with B3LYP-D4's unscaled harmonic vibrations, from differences of its forces, with Grimme's free-rotor entropy for modes under about 100 cm⁻¹. Small imaginary wavenumbers, which waters' nearly free turns often give, count as real. The terms include the spin's multiplicity and the symmetry number, which for a complex and its clusters is that of its donors on the nearest ideal polyhedron, halved if it's chiral and its ligand isn't. A linear complex has the whole molecule's, if that is larger. Other forms, conformers and orbital degeneracy aren't counted. Solutes are at 1 mol/L, and water is the pure liquid.", "energies": "Final energies are single points by PySCF, in the def2-TZVPD basis with density fitting, in SMD's continuum of water at 25 °C, with SMD18's radii for Br and I and at least 2 Å for each metal. Elements past Kr have def2's scalar-relativistic core potentials, and there is no other relativity, no spin–orbit coupling and no counterpoise correction. The second continuum is C-PCM, with 1.2 times the van der Waals radii (1.32 Å for H, and at least 2.4 Å for metals) and no surface tensions. The values in a vacuum are on the same structures. There most ions with two or more negative charges don't bind their last electrons, which only the basis holds in. CCSD(T) is a composite estimate of its basis limit in a vacuum, with ωB97M-V's solvation energy added: Hartree–Fock in quadruple zeta, MP2's correlation extrapolated from triple and quadruple zeta (both by PySCF), and Psi4's DLPNO-CCSD(T) less its local MP2 in triple zeta, with its normal cut-offs, but for a tight one on pairs and looser ones on triples. The bases are jun-cc-pV(n+d)Z for H, B to F and Al to Cl, cc-pwCVnZ for the d block, and aug-cc-pwCVnZ less its highest diffuse shell for the heavier p block, with core potentials from Cu on. The d block's outer cores and the heavier p block's d shells are correlated, and other cores are frozen. On 14 small reactions of ours, the local approximation was 0.014 eV (0.6% of their mean size) from canonical CCSD(T) on average, and at most 0.04 eV (3%), and bound every complex a little too weakly.", "water": "With outer waters, a water molecule's chemical potential is the step from (H₂O)₁₂ to (H₂O)₁₃, by the means of about 16 searches of each. Without them, it's that of one molecule in the continuum, at 55.34 mol/L.", "properties": "Charges, spins and Wiberg's bond orders are of ωB97M-V's orbitals in SMD, in intrinsic atomic orbitals that are built on the free atoms' Hartree–Fock orbitals. The frontier levels are that calculation's too, where the lowest empty one is often a diffuse state, and the dipole is about the centre of mass.", "tests": "Of 464 species that were searched again with twice the starts, 13 came out over 14 kJ/mol lower with outer waters, which is 2.5 powers of ten in a constant, and 13 as much higher. The largest fall was 25 kJ/mol. Of 925 searches of outer waters on ions that had several, 1 ended over 25 kJ/mol above their middle one, or the lower of two. Such a stray is left out, but wouldn't be noticed in a complex with a ligand, which nearly always has only one. In 189 reactions with no outer waters, ωB97M-V/def2-QZVPPD was 2.9 kJ/mol from the main method on average (4.2% of their free energies' mean size). In 189 reactions with no outer waters, ωB97M-V by Psi4 was 0.9 kJ/mol from the main method on average (1.3% of their free energies' mean size).", "runs": "The runs below include those on rival forms, whose warnings needn't apply to the forms that are used."}, "results": [{"model": "with 12 outer waters", "equation": "[Zn(C₂H₄NO₂)(H₂O)₄]⁺ + C₂H₄NO₂⁻ ⇌ [Zn(C₂H₄NO₂)₂(H₂O)₂] + 2 H₂O", "known_error": "Against 553 binding constants that were measured, or follow from measured constants, ωB97M-V's values with 12 outer waters were 2.5 powers of ten off on average (50% of their mean size), with a mean error of +1.8. The other methods' average misses were: PBE0-D3(BJ) 3.3, r²SCAN-D4 2.9, CCSD(T) 2.5 (on 131). Between like-charged cases that differ only in the ion or the ligand, the 2741 changes were off by 67% of their measured mean size, and 92% of the 1754 of a power of ten or more had the right sign. Within one oxidation state, the 2708 changes were off by 67% of their measured mean size, and 92% of the 1736 of a power of ten or more had the right sign. The check of ωB97M-V, whose marks were 2 powers of ten, 50% and 85%, was missed. For the 172 with a ligand that we class, like this one, as binding by two donors, the mean error was +2.3, with a standard deviation of 1.8. For the 47 with this case's charges, the mean error was +0.0, with a standard deviation of 2.1. For the 45 with this ion, the mean error was +2.7, with a standard deviation of 2.1. For the 20 with this ligand, the mean error was +0.5, with a standard deviation of 1.9.", "scatter": "Independent searches of one solute's outer waters scatter by about 6 kJ/mol, which here is a standard deviation of about 1.5 in the value.", "log₁₀ K of binding": {"ωB97M-V": 4.3, "PBE0-D3(BJ)": 4.8, "r²SCAN-D4": 3.0, "CCSD(T)": 4.9}, "agreement": "The 4 methods agree in sign, and span 1.9, or 44% of ωB97M-V's value. They share the structures and the model of the water, whose errors aren't in that spread."}, {"model": "with no outer waters", "equation": "[Zn(C₂H₄NO₂)(H₂O)₄]⁺ + C₂H₄NO₂⁻ ⇌ [Zn(C₂H₄NO₂)₂(H₂O)₂] + 2 H₂O", "known_error": "Against 553 binding constants that were measured, or follow from measured constants, ωB97M-V's values with no outer waters were 9.3 powers of ten off on average (185% of their mean size), with a mean error of +9.3. The other methods' average misses were: PBE0-D3(BJ) 10.0, r²SCAN-D4 10.1, LC-ωPBE-D3(BJ) 10.4, CCSD(T) 9.1 (on 188). Between like-charged cases that differ only in the ion or the ligand, the 2741 changes were off by 121% of their measured mean size, and 93% of the 1754 of a power of ten or more had the right sign. Within one oxidation state, the 2708 changes were off by 120% of their measured mean size, and 93% of the 1736 of a power of ten or more had the right sign. The check of ωB97M-V, whose marks were 2 powers of ten, 50% and 85%, was missed. For the 172 with a ligand that we class, like this one, as binding by two donors, the mean error was +9.8, with a standard deviation of 4.6. For the 47 with this case's charges, the mean error was +7.4, with a standard deviation of 4.2. For the 45 with this ion, the mean error was +8.0, with a standard deviation of 5.3. For the 20 with this ligand, the mean error was +7.0, with a standard deviation of 3.0.", "log₁₀ K of binding": {"ωB97M-V": 11.0, "PBE0-D3(BJ)": 11.5, "r²SCAN-D4": 11.0, "LC-ωPBE-D3(BJ)": 12.4, "CCSD(T)": 11.7}, "agreement": "The 5 methods agree in sign, and span 1.4, or 13% of ωB97M-V's value. They share the structures and the model of the water, whose errors aren't in that spread.", "in_another_continuum": {"ωB97M-V in C-PCM": 14.3}}], "free_energy's_parts_kJ_per_mol": {"ωB97M-V energy in a vacuum": -493.0, "ωB97M-V SMD solvation": 433.2, "B3LYP-D4 nuclear motion, with spin and symmetry": -3.2, "total with no outer waters": -63.0, "ωB97M-V change to the model with outer waters": 38.6, "total with 12 outer waters": -24.4}, "species": [{"species": "[Zn(C₂H₄NO₂)(H₂O)₄]⁺", "spin": "singlet", "coordination_number": 6, "shape": "octahedral", "opposite_each_other": ["H₂O and H₂O", "H₂O and amine N of C₂H₄NO₂", "H₂O and carboxyl O of C₂H₄NO₂"], "bonds_to_the_centre": [{"donor": "carboxyl O of C₂H₄NO₂", "B3LYP-D4_lengths_Å": [2.072], "ωB97M-V_bond_orders": [0.13]}, {"donor": "amine N of C₂H₄NO₂", "B3LYP-D4_lengths_Å": [2.111], "ωB97M-V_bond_orders": [0.16]}, {"donor": "H₂O", "B3LYP-D4_lengths_Å": [2.142, 2.15, 2.187, 2.188], "ωB97M-V_bond_orders": [0.11, 0.1, 0.09, 0.09]}], "ωB97M-V_charges_e": {"Zn": 1.55, "C₂H₄NO₂": -0.8, "H₂O, on average": 0.06}, "most_positive_proton": {"on": "O", "ωB97M-V_charge_e": 0.433, "B3LYP-D4_bond_length_Å": 0.971}, "ωB97M-V_levels_eV": {"highest filled": -9.954, "lowest empty": 0.425}, "ωB97M-V_dipole_D": 19.62, "ωB97M-V_SMD_solvation_energy_kJ_per_mol": -431.0, "CCSD_T1_diagnostic": 0.0124, "B3LYP-D4_zero_point_energy_kJ_per_mol": 438.4, "symmetry_number": 1, "searched": {"relaxations by the learned potential": 528, "constitutions ranked by DFT": 83, "forms that DFT began to relax": 13}, "other_forms": [{"form": "[Zn(C₂H₄NO₂)(H₂O)₃]⁺", "spin": "singlet", "shape": "trigonal bipyramidal", "donors": {"amine N of C₂H₄NO₂": 1, "carboxyl O of C₂H₄NO₂": 1, "H₂O": 3}, "free_energy_above_it_with_no_outer_waters_kJ_per_mol": {"ωB97M-V": 5.0, "PBE0-D3(BJ)": 1.2, "r²SCAN-D4": 7.1, "LC-ωPBE-D3(BJ)": -0.7}}, {"form": "[Zn(C₂H₄NO₂)(H₂O)₂]⁺", "spin": "singlet", "shape": "tetrahedral", "donors": {"amine N of C₂H₄NO₂": 1, "carboxyl O of C₂H₄NO₂": 1, "H₂O": 2}, "free_energy_above_it_with_no_outer_waters_kJ_per_mol": {"ωB97M-V": 18.8, "PBE0-D3(BJ)": 12.2, "r²SCAN-D4": 24.6, "LC-ωPBE-D3(BJ)": 7.4}}], "its_clusters_with_outer_waters": [{"hydrogen_bonds_given_to_the_outer_waters": 9, "hydrogen_bonds_taken_from_them": 5, "ωB97M-V_charge_on_them_e": 0.24, "B3LYP-D4_bonds_to_the_centre_Å": {"carboxyl O of C₂H₄NO₂": [2.124], "amine N of C₂H₄NO₂": [2.141], "H₂O": [2.145, 2.149, 2.167, 2.185]}, "ωB97M-V_chemical_potential_less_that_with_no_outer_waters_kJ_per_mol": -21.1}]}, {"species": "C₂H₄NO₂⁻", "spin": "singlet", "most_positive_proton": {"on": "N", "ωB97M-V_charge_e": 0.298, "B3LYP-D4_bond_length_Å": 1.021}, "ωB97M-V_most_negative_donor's_charge_e": -0.8, "ωB97M-V_levels_eV": {"highest filled": -9.152, "lowest empty": 1.204}, "ωB97M-V_dipole_D": 8.14, "ωB97M-V_SMD_solvation_energy_kJ_per_mol": -314.9, "CCSD_T1_diagnostic": 0.0159, "B3LYP-D4_zero_point_energy_kJ_per_mol": 174.2, "symmetry_number": 1, "searched": {"relaxations by the learned potential": 132, "constitutions ranked by DFT": 1, "forms that DFT began to relax": 1}, "its_clusters_with_outer_waters": [{"hydrogen_bonds_given_to_the_outer_waters": 0, "hydrogen_bonds_taken_from_them": 6, "ωB97M-V_charge_on_them_e": -0.44, "ωB97M-V_chemical_potential_less_that_with_no_outer_waters_kJ_per_mol": -21.5}, {"hydrogen_bonds_given_to_the_outer_waters": 0, "hydrogen_bonds_taken_from_them": 6, "ωB97M-V_charge_on_them_e": -0.46, "ωB97M-V_chemical_potential_less_that_with_no_outer_waters_kJ_per_mol": -17.7}, {"hydrogen_bonds_given_to_the_outer_waters": 0, "hydrogen_bonds_taken_from_them": 5, "ωB97M-V_charge_on_them_e": -0.42, "ωB97M-V_chemical_potential_less_that_with_no_outer_waters_kJ_per_mol": -10.9}]}, {"species": "[Zn(C₂H₄NO₂)₂(H₂O)₂]", "spin": "singlet", "coordination_number": 6, "shape": "octahedral", "opposite_each_other": ["H₂O and carboxyl O of C₂H₄NO₂", "H₂O and carboxyl O of C₂H₄NO₂", "amine N of C₂H₄NO₂ and amine N of C₂H₄NO₂"], "bonds_to_the_centre": [{"donor": "amine N of C₂H₄NO₂", "B3LYP-D4_lengths_Å": [2.112, 2.113], "ωB97M-V_bond_orders": [0.16, 0.16]}, {"donor": "carboxyl O of C₂H₄NO₂", "B3LYP-D4_lengths_Å": [2.122, 2.122], "ωB97M-V_bond_orders": [0.11, 0.11]}, {"donor": "H₂O", "B3LYP-D4_lengths_Å": [2.236, 2.236], "ωB97M-V_bond_orders": [0.08, 0.08]}], "ωB97M-V_charges_e": {"Zn": 1.53, "C₂H₄NO₂, on average": -0.82, "H₂O, on average": 0.05}, "most_positive_proton": {"on": "O", "ωB97M-V_charge_e": 0.427, "B3LYP-D4_bond_length_Å": 0.971}, "ωB97M-V_levels_eV": {"highest filled": -9.672, "lowest empty": 0.548}, "ωB97M-V_dipole_D": 20.67, "ωB97M-V_SMD_solvation_energy_kJ_per_mol": -251.1, "CCSD_T1_diagnostic": 0.0139, "B3LYP-D4_zero_point_energy_kJ_per_mol": 492.7, "symmetry_number": 1.0, "searched": {"relaxations by the learned potential": 528, "constitutions ranked by DFT": 56, "forms that DFT began to relax": 15}, "other_forms": [{"form": "[Zn(C₂H₄NO₂)₂(H₂O)]", "spin": "singlet", "shape": "trigonal bipyramidal", "donors": {"amine N of C₂H₄NO₂": 2, "carboxyl O of C₂H₄NO₂": 2, "H₂O": 1}, "free_energy_above_it_with_no_outer_waters_kJ_per_mol": {"ωB97M-V": -1.8, "PBE0-D3(BJ)": -6.6, "r²SCAN-D4": -0.7, "LC-ωPBE-D3(BJ)": -8.3}}, {"form": "[Zn(C₂H₄NO₂)₂]", "spin": "singlet", "shape": "tetrahedral", "donors": {"amine N of C₂H₄NO₂": 2, "carboxyl O of C₂H₄NO₂": 2}, "free_energy_above_it_with_no_outer_waters_kJ_per_mol": {"ωB97M-V": -3.3, "PBE0-D3(BJ)": -11.1, "r²SCAN-D4": 0.0, "LC-ωPBE-D3(BJ)": -15.9}}], "B3LYP-D4_harmonic_wavenumbers_cm⁻¹": "58i 25 48 57 65 78 97 109 112 115 128 134 151 187 205 206 227 258 289 381 383 415 429 472 492 494 500 565 571 588 589 717 718 905 906 937 938 1050 1051 1080 1080 1159 1160 1314 1314 1353 1354 1401 1403 1440 1442 1575 1577 1588 1592 1607 1614 3066 3066 3123 3123 3494 3495 3564 3564 3754 3755 3832 3833", "B3LYP-D4_atoms_Å": "Zn 0.000 0.000 0.000; N -0.713 1.821 0.797; C -1.534 1.534 1.984; C -1.153 0.208 2.657; O -0.459 -0.618 1.977; O -1.574 0.000 3.815; H -1.243 2.364 0.114; H 0.097 2.390 1.053; H -2.586 1.434 1.674; H -1.487 2.340 2.731; N 0.478 -1.937 -0.694; C -0.770 -2.662 -0.979; C -1.935 -1.719 -1.316; O -1.808 -0.492 -0.996; O -2.949 -2.214 -1.851; H 1.035 -1.838 -1.545; H 1.055 -2.459 -0.032; H -1.073 -3.219 -0.079; H -0.655 -3.392 -1.794; O 0.736 0.968 -1.876; O 2.101 0.420 0.641; H 0.002 1.168 -2.480; H 1.180 1.819 -1.731; H 2.771 0.064 0.036; H 2.289 0.004 1.497", "forms_compared_with_outer_waters": {"about": "Each is from its own search, and as DFT left it. Their free energies are by ωB97M-V and the learned potential's vibrations, and are unsure by about 10 kJ/mol. ", "forms": [{"form": "[Zn(C₂H₄NO₂)₂(H₂O)₂]", "spin": "singlet", "shape": "octahedral", "donors": {"amine N of C₂H₄NO₂": 2, "carboxyl O of C₂H₄NO₂": 2, "H₂O": 2}, "free_energy_kJ_per_mol": 0}, {"form": "[Zn(C₂H₄NO₂)₂(H₂O)]", "spin": "singlet", "shape": "trigonal bipyramidal", "donors": {"amine N of C₂H₄NO₂": 2, "carboxyl O of C₂H₄NO₂": 2, "H₂O": 1}, "free_energy_kJ_per_mol": 7}]}, "its_clusters_with_outer_waters": [{"hydrogen_bonds_given_to_the_outer_waters": 5, "hydrogen_bonds_taken_from_them": 7, "ωB97M-V_charge_on_them_e": -0.13, "B3LYP-D4_bonds_to_the_centre_Å": {"amine N of C₂H₄NO₂": [2.108, 2.122], "carboxyl O of C₂H₄NO₂": [2.146, 2.179], "H₂O": [2.184, 2.208]}, "ωB97M-V_chemical_potential_less_that_with_no_outer_waters_kJ_per_mol": -17.3}], "the_first_cluster's_B3LYP-D4_atoms_Å": "Zn 0.000 0.000 0.000; N -1.108 1.732 0.525; C -2.096 1.425 1.569; C -1.726 0.172 2.367; O -0.931 -0.654 1.820; O -2.240 0.017 3.499; H -1.562 2.135 -0.297; H -0.443 2.433 0.858; H -3.068 1.216 1.098; H -2.241 2.262 2.267; N 0.649 -1.945 -0.487; C -0.475 -2.756 -0.971; C -1.554 -1.908 -1.642; O -1.582 -0.666 -1.343; O -2.363 -2.468 -2.410; H 1.380 -1.884 -1.197; H 1.065 -2.373 0.343; H -0.960 -3.245 -0.111; H -0.158 -3.548 -1.664; O 0.957 1.112 -1.650; O 1.833 0.490 1.081; H 0.253 1.355 -2.302; H 1.321 1.942 -1.263; H 2.588 -0.005 0.666; H 1.836 0.231 2.036; O -3.197 2.951 -2.441; H -3.582 2.172 -1.962; H -2.885 3.548 -1.744; O -0.225 -0.525 5.284; H -0.998 -0.381 4.684; H -0.309 0.157 5.967; O 0.735 -2.718 2.583; H 0.022 -2.071 2.385; H 1.422 -2.149 2.976; O -4.379 -1.030 -3.555; H -3.617 -1.543 -3.178; H -4.019 -0.590 -4.340; O 2.137 2.994 -0.031; H 2.073 2.215 0.569; H 1.553 3.663 0.357; O -0.641 -0.524 -5.308; H -0.871 0.195 -4.671; H -0.235 -0.072 -6.062; O -4.079 0.616 -1.318; H -4.381 0.137 -2.123; H -3.204 0.197 -1.162; O 3.777 -0.929 -0.164; H 3.519 -0.869 -1.120; H 4.666 -0.548 -0.115; O -1.204 1.220 -3.272; H -1.856 1.942 -3.109; H -1.482 0.509 -2.649; O 1.138 -2.228 -4.065; H 0.508 -1.625 -4.533; H 1.509 -2.791 -4.761; O 2.876 -0.546 -2.710; H 2.340 -1.206 -3.211; H 2.207 0.107 -2.397; O 1.970 -0.344 3.674; H 1.199 -0.336 4.298; H 2.733 -0.043 4.189"}], "run_times": ["a search by a learned potential (OrbMol-v2, with a cheap continuum), with single points by B3LYP-D4 in C-PCM water in PySCF, 3 runs (3 to 25 atoms): 18 to 543 s each on 8 vCPUs (AMD EPYC, Intel Xeon).", "relaxation of the likeliest forms by B3LYP-D4 in C-PCM water, in PySCF, 3 runs (25 atoms): 389 to 987 s each on 8 vCPUs (AMD EPYC, Intel Xeon).", "a search by a learned potential (OrbMol-v2, with a cheap continuum), with single points and forces by B3LYP-D4 in C-PCM water in PySCF, 2 runs (25 atoms): 613 to 812 s each on 8 vCPUs (AMD EPYC, Intel Xeon).", "relaxation of the likeliest forms by B3LYP-D4 in C-PCM water, in PySCF, 2 runs (3 to 9 atoms): 17 to 30 s each on 4 vCPUs (AMD EPYC).", "vibrations by B3LYP-D4 in C-PCM water, in PySCF, 2 runs (3 to 9 atoms): 5 to 64 s each on 4 vCPUs (AMD EPYC, Intel Xeon).", "def2-TZVPD single points in PySCF, in four functionals in SMD water, and in ωB97M-V also in C-PCM and a vacuum, 12 runs (3 to 25 atoms): 11 to 1,157 s each on 4 vCPUs (AMD EPYC, Intel Xeon).", "vibrations by B3LYP-D4 in C-PCM water, in PySCF, 6 runs (16 to 25 atoms): 188 to 681 s each on 16 vCPUs (AMD EPYC, Intel Xeon).", "a search of outer waters by a learned potential (OrbMol-v2, with a cheap continuum), 6 runs (45 to 61 atoms): 724 to 1,692 s each on 32 vCPUs (AMD EPYC, Intel Xeon).", "relaxation with outer waters by B3LYP-D4 in C-PCM water, in PySCF, 5 runs (45 to 58 atoms): 525 to 1,499 s each on 16 vCPUs (AMD EPYC).", "vibrations with outer waters by B3LYP-D4 in C-PCM water, in PySCF, 9 runs (45 to 61 atoms): 1,414 to 2,604 s each on 32 vCPUs (AMD EPYC, Intel Xeon).", "def2-TZVPD single points in PySCF, in three functionals in SMD water, 3 runs (58 to 61 atoms): 821 to 969 s each on 32 vCPUs (AMD EPYC, Intel Xeon).", "def2-TZVPD single points in PySCF, in three functionals in SMD water, 3 runs (45 atoms): 602 to 894 s each on 16 vCPUs (AMD EPYC).", "a search by a learned potential (OrbMol-v2, with a cheap continuum), with single points by B3LYP-D4 in C-PCM water in PySCF (31 atoms): 632 s on 16 vCPUs (AMD EPYC).", "a search by a learned potential (OrbMol-v2, with a cheap continuum), with single points and forces by B3LYP-D4 in C-PCM water in PySCF (31 atoms): 980 s on 16 vCPUs (AMD EPYC).", "relaxation of the likeliest forms by B3LYP-D4 in C-PCM water, in PySCF (28 atoms): 1,109 s on 16 vCPUs (AMD EPYC).", "def2-TZVPD single points in PySCF, in four functionals in SMD water, and in ωB97M-V also in C-PCM and a vacuum, 4 runs (25 to 28 atoms): 383 to 798 s each on 8 vCPUs (AMD EPYC, Intel Xeon).", "relaxation with outer waters by B3LYP-D4 in C-PCM water, in PySCF (61 atoms): 1,056 s on 32 vCPUs (AMD EPYC)."]}